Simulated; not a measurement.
{"formula": "Sr2CePuO6", "space_group": "P2_1/c", "property": "magnetic ground state among collinear orders", "method": {"name": "r²SCAN", "program": "dft", "known_error": "On compounds of Ce, Yb and the actinides in our tests, it told rightly whether a magnet has a net moment or is an antiferromagnet in 29 of 41, and gave moments to 30 of 43 that have no magnetic order."}, "notes": ["The moments are spins alone, and a site's is that within a sphere whose radius is about 0.4 of its atom's shortest bond.", "The values with spin–orbit coupling rest on a further run, with no atom moved and the spins started along c. All the others leave it out. A small change in an actinide's spin doesn't show that the coupling matters little.", "A partly filled 5f shell has several states in r²SCAN, and a calculation can end in one that is up to 0.1 eV per atom above the lowest, with another gap and another ranking of the magnetic orders.", "The moments on plutonium are the spins alone, without the orbital moment, which opposes the spin and is usually as large or larger. The real moments on plutonium, and their order, may be quite different, or they may vanish.", "r²SCAN puts the filled 5f levels of plutonium too high and the empty ones too low, so the real gap may be much wider than r²SCAN's, as it was by 1.5 to 2 eV in our tests of three dioxides.", "With spin–orbit coupling a gap in r²SCAN is usually too narrow, so it needn't be nearer the real one than the gap without."], "caution": "Some of these results are doubtful; see the notes after them.", "values": {"magnetic_order": "ferromagnetic", "kind_of_order_is_decided_in_this_method": false, "net_moment_μB_per_formula_unit": 4.0, "magnetisation_T": 0.29, "site_moments_μB": {"Ce": 0.06, "Pu": 3.52}, "with_spin_orbit": {"sizes_of_spin_moments_μB": {"Pu": 3.34}, "net_spin_moment_μB_per_formula_unit": 3.83}, "without_it_on_the_same_k_points": {"sizes_of_spin_moments_μB": {"Pu": 3.52}, "net_spin_moment_μB_per_formula_unit": 4.0}, "list_of_orders": [{"order": "parallel spins", "energy_meV_per_magnetic_atom": 0}, {"order": "spins opposed in none of the Pu–Pu pairs at 5.99 Å, half at 6.06 Å and all at 6.14 Å", "energy_meV_per_magnetic_atom": 0.3}, {"order": "spins opposed in none of the Pu–Pu pairs at 5.99 Å, half at 6.06 Å and none at 6.14 Å", "energy_meV_per_magnetic_atom": 0.5}, {"order": "spins opposed in none of the Pu–Pu pairs at 5.99 Å, all at 6.06 Å and none at 6.14 Å", "energy_meV_per_magnetic_atom": 0.8}, {"order": "spins opposed in all of the Pu–Pu pairs at 5.99 Å, half at 6.06 Å and all at 6.14 Å", "energy_meV_per_magnetic_atom": 0.9}]}, "structure": {"cell": {"a": 5.994, "b": 6.139, "c": 10.502, "beta": 125.1}, "sites": [["Sr", "4e", 0.2639, 0.0465, 0.7483], ["Ce", "2a", 0, 0, 0], ["Pu", "2d", 0.5, 0, 0.5], ["O", "4e", 0.1453, 0.0434, 0.2516], ["O", "4e", 0.2635, 0.7032, 0.0582], ["O", "4e", 0.3576, 0.2081, 0.0607]], "relaxed_in": "r²SCAN", "starting_structure": "a calculated one from the Alexandria database"}, "ground_state": {"method": "r²SCAN", "program": "dft", "energy_above_hull_meV_per_atom": 24}, "notes_on_the_results": {"notes": ["By their coarse meshes of k-points, the list's energies can be several meV off.", "The magnetic order is undecided, since the lowest states are too close to rank with confidence. One of them has opposed spins and no net moment, and the values are for another.", "This is the lowest state found from eight collinear starts. The list's distances and energies, per Pu, are from rougher runs with fewer k-points, on the structure relaxed from parallel spins. With the full k-points, and relaxed only where that promised a gain, the best other state (spins opposed in none of the pairs at 5.99 Å, all at 6.06 Å and none at 6.14 Å) lies 1.2 meV per Pu higher. In the rougher runs, an opposed order at +1.3 meV per Pu has a gap in r²SCAN that is 0.08 eV wider than parallel spins'. The list leaves out further states, from +1.0 up."]}}